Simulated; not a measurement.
{"formula": "Li2WO3(TeO3)", "space_group": "P2_1/c", "property": "relaxed structure and ground state", "method": {"name": "vdW-DF-cx", "program": "VASP 6.6.1", "in_general": "The crystal is relaxed with density functional theory in VASP, a plane-wave PAW code, using vdW-DF-cx, a nonlocal van der Waals functional, with spin. DFT starts from a learned potential's guess (PET-MAD or PET-OMat) where that lies near the starting structure, and from the starting structure too where the guess goes far. A few collinear magnetic orders are tried wherever a moment survives, and the relaxation keeps the starting symmetry unless such an order lowers it. All this is at 0 K, for perfectly ordered crystals, without zero-point energy, spin–orbit coupling or a Hubbard U. VASP gives the energies, forces and stresses, and our own optimiser moves the atoms and the cell, with the stress corrected for the finite cutoff."}, "structure": {"cell": {"a": 5.376, "b": 12.907, "c": 8.534, "beta": 125.06}, "sites": [["Li", "4e", 0.0473, 0.0709, 0.2386], ["Li", "4e", 0.2624, 0.1499, 0.0201], ["W", "4e", 0.4748, 0.0948, 0.758], ["Te", "4e", 0.1854, 0.7007, 0.933], ["O", "4e", 0.1385, 0.0567, 0.7475], ["O", "4e", 0.1884, 0.6944, 0.7036], ["O", "4e", 0.2227, 0.2493, 0.6945], ["O", "4e", 0.3102, 0.0215, 0.159], ["O", "4e", 0.3298, 0.0974, 0.5105], ["O", "4e", 0.3354, 0.6562, 0.4686]], "relaxed_in": "vdW-DF-cx", "starting_structure": "a measured one from the Crystallography Open Database", "before_relaxation": {"space_group": "P2_1/c", "cell": {"a": 5.395, "b": 12.944, "c": 8.527, "beta": 124.87}, "sites": [["Li", "4e", 0.043, 0.068, 0.2361], ["Li", "4e", 0.265, 0.146, 0.0212], ["W", "4e", 0.4721, 0.0929, 0.7549], ["Te", "4e", 0.1828, 0.7042, 0.9321], ["O", "4e", 0.1566, 0.0557, 0.7604], ["O", "4e", 0.1961, 0.6929, 0.7114], ["O", "4e", 0.2197, 0.2482, 0.6932], ["O", "4e", 0.3086, 0.0201, 0.1636], ["O", "4e", 0.3123, 0.0929, 0.5081], ["O", "4e", 0.331, 0.6574, 0.4691]]}}, "values": {"volume_Å3_per_atom": 12.12, "density_g_per_cm3": 5.77, "formation_energy_eV_per_atom": -1.951, "band_gap_eV": 3.41, "least_direct_gap_eV": 3.44, "magnetic_order": "none"}, "measured": ["Measured at 293 K: a = 5.395 Å, b = 12.944 Å, c = 8.527 Å and β = 124.87° (Nguyen and Halasyamani, Inorganic Chemistry, 2012; COD 4330276). The relaxed volume is 0.8% smaller. In the measured cell, the relaxed fractional coordinates put every atom within 0.11 Å of its measured place."], "notes_on_the_results": {"notes": ["Relaxed Li₂WO₃(TeO₃): space group P2_1/c, 40 atoms in the primitive cell, 12.12 Å³ per atom, 5.77 g/cm³", "Neighbours: Li1 has 5 O (4 at 1.94 to 2.10 and 1 at 2.61 Å) [1 more O at 3.02 Å]. Li2 has 5 O at 1.97 to 2.35 Å. W has 6 O (3 at 1.77 to 1.83 and 3 at 2.09 to 2.29 Å) [WO₆ octahedron, uneven bonds, angles 77 to 103°]. Te has 4 O (1 at 1.91, 2 at 1.97 and 1 at 2.40 Å) [TeO₃ trigonal pyramid]. O1 has 1 W at 1.83 Å, 2 Li at 1.96 and 2.35 Å and 1 Te at 2.40 Å. O2 has 1 Te at 1.97 Å, 1 W at 2.09 Å and 1 Li at 2.13 Å. O3 has 1 Te at 1.91 Å, 2 Li at 2.08 and 2.61 Å and 1 W at 2.29 Å. O4 has 1 W at 1.77 Å and 2 Li at 1.97 and 1.99 Å. O5 has 1 W at 1.78 Å and 1 Li at 1.94 Å. O6 has 1 Te at 1.97 Å, 1 W at 2.09 Å and 2 Li at 2.10 and 2.11 Å. The shortest Li–Li distance is 2.89 Å and Li–W 3.12 Å.", "Formation energy: −1.951 eV per atom, from bcc Li (space group Im-3m), bcc W (space group Im-3m), trigonal Te (space group P3_121) and O₂ molecules.", "Magnetism: no moments survive from a start with parallel spins.", "Band gap (vdW-DF-cx): 3.41 eV, indirect, from Γ to a point near k = (0, 0, 0.33). At their nearest, the two edges' k-points lie 0.30 Å⁻¹ apart. The least direct gap is 3.44 eV, at Γ. Here k is in the reciprocal axes of the conventional cell."]}, "run_times": {"this_calculation": ["The learned potential PET-MAD, first guess at the structure, which DFT may not use (40 atoms): 13 s on 4 vCPUs (Intel Xeon).", "VASP, vdW-DF-cx single point, 2 runs (40 atoms): 6.5 min (48 k-points) and 11 min (12 k-points, spin-polarised, light settings) on 32 vCPUs (AMD EPYC).", "The learned potential PET-OMat, finite-difference Hessian to precondition DFT's relaxation (40 atoms): 13 s on 4 vCPUs (Intel Xeon).", "VASP, vdW-DF-cx relaxation (40 atoms, 12 k-points, 5 steps): 9.4 min on 32 vCPUs (AMD EPYC).", "VASP, vdW-DF-cx single point with band energies (40 atoms, 20 k-points, bands at 103 k-points): 15 min on 32 vCPUs (AMD EPYC).", "Together these used 22 vCPU-hours."]}}